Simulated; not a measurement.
{"formula": "NiIrCu14", "space_group": "Amm2", "property": "Mössbauer parameters", "of": {"nucleus": "193Ir"}, "method": {"name": "r²SCAN", "program": "dft", "known_error": "In our tests its isomer shifts missed 7 measured ones by 0.12 mm/s on average, of a range of 2.5, but none was in an alloy."}, "notes": ["The parameters are for atoms at rest. They are calculated with harder PAW data than usual. Velocities are for the γ ray of 73 keV.", "The hyperfine field rests on the calculated magnetic order, leaves out its orbital and dipolar parts, which can be as large, and isn't given as a value. It has hardly been tested at this nucleus, and may be several times off.", "The isomer shift is against Ir metal, from the density at the nucleus by a straight line that is fitted to the measured shifts of 7 sites. So few sites make the known error itself unsure, and five of them are complex ions, which we calculated in salts of our own choice. We have compared this nucleus's splitting with measurement in only one oxide, where they agreed.", "Spin–orbit coupling is left out, which can move the gradients at and beside Ir. In our tests it moved some heavy elements' by next to nothing, and Bi's in Bi₂Se₃ by over half."], "caution": "Some of these results are doubtful; see the notes after them.", "structure": {"cell": {"a": 8.299, "b": 5.082, "c": 8.803}, "sites": [["Ni", "2a", 0, 0, 0], ["Ir", "2a", 0, 0, 0.4978], ["Cu", "2b", 0.5, 0, 0.1645], ["Cu", "2b", 0.5, 0, 0.665], ["Cu", "4c", 0.2493, 0, 0.8313], ["Cu", "4c", 0.2537, 0, 0.3298], ["Cu", "4d", 0, 0.2488, 0.2475], ["Cu", "4e", 0.5, 0.2488, 0.9137], ["Cu", "8f", 0.2525, 0.2475, 0.081]], "relaxed_in": "r²SCAN", "starting_structure": "a calculated one from the Alexandria database"}, "values": {"sites": {"Ir": {"isomer_shift_mm_per_s": 0.39, "quadrupole_splitting_mm_per_s": null, "contact_hyperfine_field_T": null}}}, "ground_state": {"method": "r²SCAN", "program": "dft", "energy_above_hull_meV_per_atom": 33, "magnetic_order": "antiferromagnetic", "kind_of_order_is_decided_in_this_method": false}, "notes_on_the_results": {"notes": ["At Ir the quadrupole splitting comes out as 0.50 mm/s in size. That isn't given as a value, since a coarser mesh of k-points changes it by 0.13 mm/s.", "At Ir the calculation gives a contact hyperfine field of size 3.6 T.", "The remaining notes are on the crystal's structure and ground state.", "The magnetic order is undecided, since the lowest states are too close to rank with confidence. Only some starts reach its moments, and DFT often gives such a metal moments that the real one lacks, so this one's may not be real."]}, "run_times": {"this_property": ["r²SCAN single point with electric field gradients, 2 runs (32 atoms, spin-polarised, 800 eV cutoff): 17 min (192 k-points) and 44 min (300 k-points) on 16 vCPUs (Intel Xeon)."]}}